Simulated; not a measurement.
{"formula": "AgCu2VSe4", "space_group": "P-42m", "property": "phonon spectrum", "method": {"name": "harmonic phonons by finite displacements in r²SCAN", "program": "The DFT code for the forces and phonopy 4.13 for the interpolation, with our own scripts for the force constants and sums", "known_error": "In our tests of r²SCAN on insulators without moments, the highest optical frequency at Γ, without any longitudinal shift, was typically 1.3% from the measured one (91 crystals) and the entropy at 298 K 1.2% (62), with nine in ten within about 6 and 4%, but one soft polar mode was 30% too low."}, "notes": ["The force constants are from frozen waves at 6 distinct wavevectors, on a superlattice that is at least 11 Å across.", "The LO–TO splitting is from Born charges and ε∞ found by perturbation theory with r²SCAN.", "The optical frequencies at Γ are without the shift of the longitudinal modes.", "The sums over the modes are given whether or not the crystal survives to each temperature, and leave out anharmonicity and thermal expansion.", "An instability between the calculated wavevectors could be missed, as could a weak one to a uniform strain.", "The Debye temperature is that of a Debye spectrum with the same mean frequency, and can lie far from the usual one, which rests on the sound waves.", "The dispersion's lines are in the reciprocal axes of the conventional cell, and run from Γ up to the wave that doubles the primitive cell. A point with * is interpolated, which is least sure for the lowest branches, and can make a real mode imaginary. At ζ = 0 the longitudinal modes have their shift for that direction.", "The remaining notes are on the crystal's structure and ground state.", "r²SCAN puts Cu's and Ag's filled d levels too high, so such a compound's gap is typically 0.6 to 1.1 eV too narrow, and can close."], "structure": {"cell": {"a": 5.614, "c": 6.082}, "sites": [["Ag", "1a", 0, 0, 0], ["Cu", "2f", 0.5, 0, 0.5], ["V", "1c", 0, 0, 0.5], ["Se", "4n", 0.2466, 0.2466, 0.2834]], "relaxed_in": "r²SCAN", "starting_structure": "a calculated one, made by putting other elements into a structure from the Materials Project or the Crystallography Open Database and relaxing it with the learned potential PET-OMat"}, "values": {"has_imaginary_modes": false, "highest_frequency_cm-1": 349, "optical_frequencies_at_gamma_cm-1": [53, 53, 73, 102, 130, 130, 141, 141, 162, 185, 190, 190, 192, 197, 204, 214, 214, 225, 327, 340, 340], "highest_longitudinal_frequency_at_gamma_cm-1": 344, "frequencies_at_zone_boundary_cm-1": {"Z": [25, 25, 53, 53, 65, 77, 94, 130, 130, 141, 141, 156, 188, 188, 190, 191, 193, 205, 215, 215, 226, 330, 342, 342], "R": [26, 54, 57, 63, 75, 79, 84, 124, 131, 139, 147, 157, 182, 188, 191, 191, 204, 204, 209, 214, 233, 333, 342, 348], "X": [29, 32, 56, 58, 71, 77, 101, 122, 126, 138, 146, 161, 181, 181, 192, 197, 203, 205, 208, 213, 234, 329, 341, 342], "A": [35, 35, 42, 79, 80, 80, 83, 104, 139, 139, 150, 164, 188, 188, 193, 195, 202, 202, 211, 213, 236, 340, 349, 349], "M": [40, 48, 48, 60, 80, 80, 102, 105, 136, 136, 138, 166, 187, 187, 187, 199, 203, 203, 209, 214, 237, 336, 344, 344]}, "dispersion_cm-1": {"(ζ, 0, 0)": {"ζ = 0": [0, 0, 0, 53, 54, 73, 102, 130, 131, 141, 143, 162, 185, 190, 191, 192, 197, 204, 214, 214, 225, 327, 340, 344], "ζ = 1/8*": [10, 14, 26, 54, 55, 72, 102, 129, 130, 140, 144, 162, 185, 187, 191, 196, 197, 204, 213, 214, 226, 327, 341, 344], "ζ = 1/4*": [19, 25, 47, 56, 59, 71, 102, 127, 129, 139, 145, 161, 183, 184, 191, 197, 199, 205, 209, 214, 230, 328, 341, 342], "ζ = 3/8*": [26, 31, 55, 58, 71, 71, 101, 124, 127, 138, 146, 161, 181, 182, 192, 197, 201, 206, 207, 213, 233, 329, 341, 342], "ζ = 1/2": [29, 32, 56, 58, 71, 77, 101, 122, 126, 138, 146, 161, 181, 181, 192, 197, 203, 205, 208, 213, 234, 329, 341, 342]}, "(ζ, ζ, 0)": {"ζ = 0": [0, 0, 0, 53, 54, 73, 102, 130, 131, 141, 143, 162, 185, 190, 191, 192, 197, 204, 214, 214, 225, 327, 340, 344], "ζ = 1/8*": [15, 22, 33, 53, 58, 72, 102, 128, 131, 140, 143, 162, 184, 186, 191, 197, 197, 205, 211, 214, 228, 328, 341, 343], "ζ = 1/4*": [30, 39, 52, 53, 69, 70, 102, 121, 131, 139, 143, 163, 183, 184, 192, 198, 200, 206, 207, 214, 233, 330, 342, 343], "ζ = 3/8*": [43, 45, 49, 58, 74, 79, 102, 111, 133, 137, 142, 165, 183, 185, 191, 199, 202, 203, 209, 214, 236, 334, 343, 343], "ζ = 1/2": [40, 48, 48, 60, 80, 80, 102, 105, 136, 136, 138, 166, 187, 187, 187, 199, 203, 203, 209, 214, 237, 336, 344, 344]}, "(0, 0, ζ)": {"ζ = 0": [0, 0, 0, 53, 53, 73, 105, 130, 130, 141, 141, 162, 185, 190, 190, 192, 197, 204, 214, 214, 225, 330, 340, 340], "ζ = 1/8*": [9, 9, 22, 53, 53, 73, 104, 130, 130, 141, 141, 161, 186, 190, 190, 192, 196, 204, 215, 215, 225, 330, 341, 341], "ζ = 1/4*": [17, 17, 42, 53, 53, 75, 102, 130, 130, 141, 141, 158, 188, 189, 189, 191, 195, 204, 215, 215, 225, 330, 341, 341], "ζ = 3/8*": [23, 23, 53, 53, 58, 76, 97, 130, 130, 141, 141, 156, 188, 188, 190, 191, 194, 205, 215, 215, 226, 330, 342, 342], "ζ = 1/2": [25, 25, 53, 53, 65, 77, 94, 130, 130, 141, 141, 156, 188, 188, 190, 191, 193, 205, 215, 215, 226, 330, 342, 342]}}, "density_of_states": {"bin_width_cm-1": 20, "percent_of_modes": [0, 5, 10, 9, 4, 3, 9, 7, 2, 18, 15, 4, 0, 0, 0, 0, 4, 8]}, "mean_frequency_cm-1": 165, "mean_frequency_by_element_cm-1": {"Ag": 88, "Cu": 147, "V": 286, "Se": 162}, "debye_temperature_of_the_mean_frequency_K": 316, "widest_gap_cm-1": 90, "branch_groups": [{"branches": 12, "range_cm-1": [0, 166], "kinetic_energy_percent": {"Se": 44, "Cu": 28, "Ag": 23}}, {"branches": 8, "range_cm-1": [181, 215], "kinetic_energy_percent": {"Se": 65, "Cu": 31}}, {"branches": 1, "range_cm-1": [225, 237], "kinetic_energy_percent": {"Se": 83, "Cu": 16}}, {"branches": 3, "range_cm-1": [327, 349], "kinetic_energy_percent": {"V": 75, "Se": 22}}], "zero_point_energy_meV_per_atom": 30.6, "vibrational_free_energy_meV_per_atom": {"50 K": 30, "100 K": 25, "200 K": 3, "298 K": -29, "600 K": -171, "1000 K": -419}, "vibrational_entropy_J_per_K_mol_atoms": {"50 K": 5.4, "100 K": 13.8, "200 K": 27.1, "298 K": 36.1, "600 K": 52.9, "1000 K": 65.5}, "isochoric_heat_capacity_J_per_K_mol_atoms": {"50 K": 8.2, "100 K": 16.0, "200 K": 21.7, "298 K": 23.4, "600 K": 24.5, "1000 K": 24.8}, "isochoric_specific_heat_at_298_K_J_per_g_K": 0.311, "mean_on_site_force_constant_N_per_m": {"Ag": 66, "Cu": 97, "V": 274, "Se": 148}, "rms_displacement_along_one_axis_at_298_K_Å": {"Ag": 0.151, "Cu": 0.127, "V": 0.094, "Se": 0.114}, "rms_displacement_along_one_axis_at_0_K_Å": {"Ag": 0.05, "Cu": 0.05, "V": 0.041, "Se": 0.044}, "rms_displacement_by_axis_at_298_K_Å": {"Ag": {"c": 0.11, "perpendicular to c": 0.167}, "Cu": {"c": 0.143, "perpendicular to c": 0.118}, "V": {"c": 0.1, "perpendicular to c": 0.091}, "Se": {"c": 0.118, "perpendicular to c": 0.112}}}, "ground_state": {"method": "r²SCAN", "program": "dft", "energy_above_hull_meV_per_atom": 0, "magnetic_order": "none"}, "notes_on_the_results": {"notes": ["The zone's boundary is listed only where a wave doubles the cell. The softest mode there has 54% of its kinetic energy on Se and 28% on Cu, and moves the atoms mostly perpendicular to c. Cu moves furthest."]}, "run_times": {"this_property": ["r²SCAN single point (8 atoms, 256 k-points): 26 s on 4 vCPUs (AMD EPYC).", "r²SCAN single point, 37 runs: from 15 s (8 atoms, 256 k-points) to 45 s (16 atoms, 128 k-points) on 16 vCPUs (AMD EPYC), summing to 21 min.", "r²SCAN DFPT permittivity and Born charges with their ground state (8 atoms, 108 k-points, further k-points of its own for the field's response): 16 s on 16 vCPUs (AMD EPYC).", "phonopy, phonon spectrum and thermal properties from given force constants (8 atoms): 2 s on 4 vCPUs (Intel Xeon).", "phonopy, phonon density of states from given force constants (8 atoms): 2 s on 4 vCPUs (Intel Xeon).", "phonopy, phonon dispersion from given force constants (8 atoms): 2 s on 4 vCPUs (Intel Xeon).", "Together these used 5.8 vCPU-hours."]}}